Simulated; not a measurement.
{"formula": "CaScCr2O8", "space_group": "I-4m2", "property": "optical response and colour of a metal", "method": {"name": "r²SCAN+U (U = 1 eV on Cr)", "program": "dft", "known_error": "In our tests on 21 metals, its reflectance near 633 nm missed the measured one by 4 percentage points in the median, but by 19 to 28 in copper, TiN and AuAl₂, and in an earlier test by 38 in VN."}, "notes": ["The spectrum is that of independent particles, without local fields or spin–orbit coupling. The free electrons' damping isn't calculated, but taken as 0.1 eV. The transitions between bands are smeared by 0.1 eV, and their lifetimes, which would smooth peaks and dips, are left out.", "A reflectance is a flat surface's at normal incidence, and the colour is that of its mirror reflection in daylight. They and ε are means over polarisations. The film is free-standing and has that mean ε, and the sunlight is AM1.5G. The sphere is far smaller than the wavelength, and a value for a range is a mean over photon energy.", "These are the figures of the magnetic order that is given, and can change much with that order. The plasma energy and colour can be far off if the moments are false.", "The lowest plasmon is taken as the first energy at which ε₁ rises through zero with an ε₂ under 2, or under 5 if that zero is sharp. The strongest peak of energy loss can lie far higher. Over 8 eV ε₁ often grazes zero, so the plasmon can be many eV wide, and another zero could have counted. Its energy hasn't been tested against measurement.", "The remaining notes are on the crystal's structure and ground state.", "r²SCAN+U can choose the wrong magnetic order, or give one to a crystal that really has none."], "caution": "The crystal's structure or ground state is in some doubt; see the notes after the results.", "values": {"unscreened_plasma_energy_of_free_electrons_eV": 0.52, "polarisation_of_plasmon_and_onset": "none, as they are those of the mean ε", "lowest_plasmon_eV": 9.04, "interband_onset_eV": 0.52, "reflectance_percent": {"450 nm": 22, "550 nm": 19, "633 nm": 18, "650 nm": 18}, "permittivity_at_633_nm": {"ε1": 5.9, "ε2": 0.43}, "interband_ε2": {"0.5 eV": 0.77, "0.75 eV": 2.6, "1 eV": 0.09, "1.25 eV": 0.0, "1.5 eV": 0.06, "2 eV": 0.34, "3 eV": 3.8, "5 eV": 4.8}, "colour_CIELAB": {"L*": 51, "a*": 0, "b*": -6, "C*": 6}, "sunlight_absorbed_by_an_opaque_piece_percent": 82, "daylight_through_a_10_nm_film_percent": 86, "width_of_hyperbolic_range_eV": 0.0, "absorption_of_a_small_sphere_in_water_um2_per_um3": {"400 to 700 nm": 2.7, "700 to 1350 nm": 0.22}, "mean_interband_ε2_from_800_to_2500_nm": 0.76}, "structure": {"cell": {"a": 6.96, "c": 6.132}, "sites": [["Ca", "2a", 0, 0, 0], ["Sc", "2c", 0, 0.5, 0.25], ["Cr", "2b", 0, 0, 0.5], ["Cr", "2d", 0, 0.5, 0.75], ["O", "8i", 0.1971, 0, 0.6639], ["O", "8i", 0.3197, 0, 0.0796]], "relaxed_in": "r²SCAN+U (U = 1 eV on Cr)", "starting_structure": "a calculated one from the Alexandria database"}, "ground_state": {"method": "r²SCAN+U", "program": "dft", "energy_above_hull_meV_per_atom": 75, "magnetic_order": "ferromagnetic", "kind_of_order_is_decided_in_this_method": false}, "notes_on_the_results": {"notes": ["The free electrons' plasma energy is 0.52 eV (0.5 across c and 0.6 along c). The mean ε₁ first rises through zero at 0.18 eV, but with an ε₂ of 4.1 that is too damped to count as a plasmon. With such a loss a zero counts only if its width is under a fifth of its energy, and this one's width is 0.14 eV, which depends on the assumed damping. The lowest zero that is sharp, or has little loss, is the plasmon at 9.04 eV.", "Up to 8 eV, the mean ε₂ of the transitions between bands has 6 peaks, of which the lowest in energy and the most prominent are 3.2 at 0.7 eV, 5.4 at 4.0 eV, 5.3 at 4.9 eV and 6.8 at 7.3 eV. It first reaches 1 at 0.52 eV. A clear window, in which it stays under 1 just above the plasmon, is looked for only where the plasmon lies under 5 eV.", "Between 0.5 and 5 eV, a small sphere of it in water absorbs with its most prominent peak at 4.08 eV, where its cross-section for each volume is 26 μm² per μm³ and ε is 2.3 + 3.6i for the polarisation that absorbs most. By 5 eV that cross-section has risen further, to 36. The sphere's plasmon needs ε₁ near −3.5 and a small ε₂.", "From 6.66 eV to 7.60 eV, ε₁ is negative for one polarisation and positive for another. But to count as hyperbolic it has to be larger in size than ε₂ in both, and no such range is 0.05 eV wide. Within that stretch it comes nearest at 7.25 eV, where ε is 3.3 + 7.1i across c and −2.7 + 6.0i along c.", "The remaining notes are on the crystal's structure and ground state.", "The magnetic order is undecided, since the lowest states are too close to rank with confidence.", "The Cr ions lie on a symmetry axis and, by a rough count from the net moment, may have their d level partly filled. Uniform strains that split it led to no clearly lower state, but no run started from a Jahn–Teller distortion that alternates from ion to ion. So r²SCAN+U could have missed a gap that needs such a distortion, or an order of the orbitals or charges.", "The ground state's Fermi level lies about 0.2 eV above a gap of about 1.7 eV, with 1 electron between them for every 12 atoms.", "The crystal comes out as a metal with its U, which suits insulators: a U favours moments, and an order of charges or orbitals that would open a gap can be missed."]}, "run_times": {"this_property": ["r²SCAN+U single point with independent-particle optics (12 atoms, 576 k-points, 288-point k-mesh for the optics, 118 bands, k·p interpolation between the k-points, spin-polarised): 47 s on 16 vCPUs (AMD EPYC)."]}}